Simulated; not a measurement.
{"formula": "KNa2SbCl6", "space_group": "R3", "property": "electric field gradients and quadrupole couplings", "method": {"name": "r²SCAN+rVV10", "program": "dft", "known_error": "In our tests on 74 crystals, 83 quadrupole couplings of various elements lay typically 10% from the measured ones, and within 25% four times in five, though small ones can be far off."}, "notes": ["The gradients are for atoms at rest. Vzz is the tensor's principal value of largest size. A coupling is the size of eQVzz/h, for the isotope's tabulated quadrupole moment Q (Stone, IAEA, INDC(NDS)-0833, 2021). A site's number counts its element's sites in the structure's order.", "Spin–orbit coupling is left out, which can move the gradients at and beside Sb. In our tests it moved some heavy elements' by next to nothing, and Bi's in Bi₂Se₃ by over half.", "The remaining notes are on the crystal's structure and ground state.", "The gap of a halide in r²SCAN+rVV10 is typically 25 to 35% too narrow, by our tests.", "With spin–orbit coupling a gap in r²SCAN+rVV10 is usually too narrow, so it needn't be nearer the real one than the gap without."], "structure": {"cell": {"a": 7.123, "c": 18.829}, "sites": [["K", "3a", 0, 0, 0], ["Na", "3a", 0, 0, 0.2002], ["Na", "3a", 0, 0, 0.7184], ["Sb", "3a", 0, 0, 0.5194], ["Cl", "9b", 0.0111, 0.3461, 0.7829], ["Cl", "9b", 0.079, 0.7141, 0.2748]], "relaxed_in": "r²SCAN+rVV10", "starting_structure": "a calculated one from the Alexandria database"}, "values": {"sites": {"K": {"Vzz_1e21_V_per_m2": 0.64, "asymmetry": 0.0, "isotope": "39K", "quadrupole_coupling_size_MHz": 0.933, "highest_NQR_line_MHz": 0.466}, "Na1": {"Vzz_1e21_V_per_m2": 0.27, "asymmetry": 0.0, "isotope": "23Na", "quadrupole_coupling_size_MHz": 0.675, "highest_NQR_line_MHz": 0.337}, "Na2": {"Vzz_1e21_V_per_m2": 0.165, "asymmetry": 0.0, "isotope": "23Na", "quadrupole_coupling_size_MHz": 0.416, "highest_NQR_line_MHz": 0.208}, "Sb": {"Vzz_1e21_V_per_m2": -2.74, "asymmetry": 0.0, "isotope": "121Sb", "quadrupole_coupling_size_MHz": 36.0, "highest_NQR_line_MHz": 10.8}, "Cl1": {"Vzz_1e21_V_per_m2": 8.46, "asymmetry": 0.28, "Vzz_axis": "towards a neighbouring Sb", "isotope": "35Cl", "quadrupole_coupling_size_MHz": 16.7, "highest_NQR_line_MHz": 8.46}, "Cl2": {"Vzz_1e21_V_per_m2": 11.8, "asymmetry": 0.18, "Vzz_axis": "towards a neighbouring Sb", "isotope": "35Cl", "quadrupole_coupling_size_MHz": 23.3, "highest_NQR_line_MHz": 11.7}}}, "ground_state": {"method": "r²SCAN+rVV10", "program": "dft", "energy_above_hull_meV_per_atom": 35, "magnetic_order": "none"}, "notes_on_the_results": {"notes": ["By Löwdin's projections, Cl1's p orbital along the axis of Vzz holds 1.76 electrons, and the two across it 1.94 each on average; Cl2's p orbital along the axis of Vzz holds 1.69 electrons, and the two across it 1.94 each on average. These counts move charge from anions to cations, so they compare only between sites with like neighbours, and to about 0.03 electron. In our tests such counts followed large changes of a gradient, but not always those of about 10%."]}, "run_times": {"this_property": ["r²SCAN+rVV10 single point with electric field gradients (10 atoms, 162 k-points): 57 s on 4 vCPUs (Intel Xeon).", "r²SCAN+rVV10 single point (10 atoms, 162 k-points): 62 s on 4 vCPUs (Intel Xeon).", "Together these used 7.9 vCPU-minutes."]}}